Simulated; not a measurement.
{"formula": "Sc3Ir2Ga", "space_group": "P4/mmm", "property": "orbital make-up of the electronic states", "method": {"name": "r²SCAN, with Löwdin's projections of the states", "program": "our DFT code", "known_error": "In our tests on 61 crystals, our DFT code and VASP agreed within 0.05 eV on a centre and 1 point on a share nine times in ten, but another choice of orbitals often changes a share by 10 to 60% of itself, and typically moves a centre by 0.1 eV, or by 0.3 for an early metal's d and 0.7 for a metal's p."}, "notes": ["Our DFT code projects the states on free atoms' orbitals, made orthogonal by Löwdin's method, and our own script averages over energy, so counts and shares are approximate.", "A shell's centre is the mean energy of the middle 80% of its filled states, over all its element's atoms, and its marks are the means around their 10% and 90% points. Its count includes its share of the bonds, so a formally empty shell has one too.", "Energies are from the Fermi level, and states are counted down to −12 eV, or −17 for Sc 3d, Ga 4s and Ga 4p. A shell may have gaps between its marks, so its centre is a mean and needn't be a level. Weight in a distant band can pull a mark far out, and the centre too.", "Densities of states are of both spins, and are converged to about 5%, except beside narrow peaks and in dips. Those at the Fermi level are averaged over about 0.1 eV, so beside a steep edge they take in its tail.", "The rest of the states lies in shells that aren't named, such as most elements' outer s, or in no orbital, as between the atoms. Most metals' empty p shells aren't projected on, so their neighbours' counts and shares take in part of that weight.", "The d shell of Sc is wide enough to take in part of the neighbours' states, so its weight in the filled states and at the Fermi level can be too high.", "These states are calculated without spin–orbit coupling, which would split Ir 5d."], "structure": {"cell": {"a": 3.24, "c": 9.852}, "sites": [["Sc", "1a", 0, 0, 0], ["Sc", "2g", 0, 0, 0.3241], ["Ir", "2h", 0.5, 0.5, 0.1657], ["Ga", "1d", 0.5, 0.5, 0.5]], "relaxed_in": "r²SCAN", "starting_structure": "a calculated one from the Alexandria database"}, "values": {"filled_shells": {"Sc 3d": {"electrons_per_atom": 1.9, "centre_eV": -2.86, "lower_mark_eV": -5.2, "upper_mark_eV": -0.8}, "Ir 5d": {"electrons_per_atom": 8.1, "centre_eV": -3.25, "lower_mark_eV": -4.5, "upper_mark_eV": -2.0}, "Ga 4s": {"electrons_per_atom": 1.2, "centre_eV": -6.82, "lower_mark_eV": -8.7, "upper_mark_eV": -3.4}, "Ga 4p": {"electrons_per_atom": 2.5, "centre_eV": -2.76, "lower_mark_eV": -6.2, "upper_mark_eV": -0.8}}, "states_at_the_fermi_level_per_eV_per_atom": 0.39, "mean_states_per_eV_per_atom_in_ranges_from_the_fermi_level": {"−1.5 to 0 eV": 0.35, "−0.3 to 0 eV": 0.27, "0 to 0.3 eV": 0.5, "0 to 1.5 eV": 0.83}, "shares_at_the_fermi_level_percent": {"Ir 5d": 44, "Sc 3d": 35, "Ga 4p": 8, "Ga 4s": 2, "the rest": 11}, "states_at_the_fermi_level_per_eV_per_atom_of_its_element": {"Sc 3d": 0.27, "Ir 5d": 0.52, "Ga 4s": 0.045, "Ga 4p": 0.19}}, "ground_state": {"method": "r²SCAN", "program": "our DFT code", "energy_above_hull_meV_per_atom": 6, "magnetic_order": "none"}, "notes_on_the_results": {"notes": ["Within 1.5 eV of the Fermi level the density of states, per eV and atom and averaged over about 0.1 eV, is highest (1.55) at +1.40 eV. Within 1.5 eV of the Fermi level it is lowest (0.24) at −0.25 eV."]}, "run_times": {"this_property": ["Our DFT code, r²SCAN single point with density of states (6 atoms, 484 k-points, 2,800-point k-mesh for the density of states): 28 s on 4 vCPUs (AMD EPYC)."]}}